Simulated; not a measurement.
{"material": "amorphous SiO₂/largely crystalline HfO₂ with an oxide layer of 75% Ba and 25% Sc", "family": "dipole layers between amorphous silica and largely crystalline hafnia", "design": {"dopant": "Ba", "codopant": "Sc", "share": 25}, "added_cations_1e14_per_cm2": {"Ba": 5.44, "Sc": 1.81}, "method": "Learned potentials made this structure. NEP89 quenched the two films, and PET-MAD relaxed them, and then, with every mass set to 25 u, melted the middle of the stack at 5000 K, held it at 3200 K for 4.5 ps, cooled it to 1400 K in 9 ps and then to 100 K, and relaxed it. r²SCAN at 500 eV (PAW, Γ point, dipole correction) then relaxed it for up to 12 steps, towards 0.12 eV/Å. Atoms tagged 0 stayed where the potentials put them, and those tagged 2 moved as one body. The undoped stacks' and crystalline oxides' values were calculated beforehand in the DFT code, with the same PAW files. A threshold shift is the vacuum step of a blank, which is the same stack with a layer of HfO₂, less this stack's.", "check_against_measurements": "This method missed its check: for six elements, differences between mean shifts were 0.32 V off, where 0.25 was allowed and predicting no change gives 0.44. That supports a large change's direction, and not its size. The other quantities are unchecked. No measured shift was compared for Ba. Measured with Sc alone, in other stacks: −0.05 V for a whole film of its oxide, with fixed charge taken out (Adachi et al., ECS Transactions 11(4), 157, 2007).", "limits": "There is no silicon channel, gate metal or fixed charge, and the layer was put at the interface by hand. The potentials have no explicit long-range electrostatics. PET-MAD's energies favour large dipoles more than r²SCAN's do, so it probably exaggerates differences between layers. The slab's free faces can set its gap. The melt's height is fixed by an assumed volume for each oxide, which the added thickness mostly repeats.", "note": "This is one small glass. Its step scatters from glass to glass by 0.6 to 1.2 V, depending on the layer, so only the mean of many is a prediction. A state's shares are as the DFT code divides it among the atoms, and another division would give other shares.", "zero_of_the_shifts": "The blank only adds HfO₂ to HfO₂, which should shift nothing, yet its vacuum step lies 0.26 ± 0.05 V from that of the stack with no layer, for an unknown cause. So the zero of these shifts is unsure by about that much, and those from the blank were mostly more negative than the measured ones.", "threshold_shift_of_all_cells_V": {"mean": -1.13, "standard_error": 0.088, "cells": 126, "mean_from_the_stack_with_no_layer": -0.873}, "r2SCAN": {"vacuum_step_hafnia_less_silica_eV": 0.817, "slab_gap_eV": 3.444, "highest_filled_state_shares": {"Si": 0.0, "O": 0.96, "Hf": 0.04, "Ba": 0.0, "Sc": 0.0}, "lowest_empty_state_shares": {"Si": 0.23, "O": 0.7, "Hf": 0.0, "Ba": 0.06, "Sc": 0.0}, "threshold_shift_V": -2.235, "largest_force_left_eV_per_angstrom": 0.061, "dopants": {"Ba": {"effective_coordination_number": 5.7, "oxygen_bond_angstrom": 2.72, "share_of_its_oxygens_on_Si": 0.69, "share_of_its_oxygens_on_Hf": 0.34}, "Sc": {"effective_coordination_number": 4.62, "oxygen_bond_angstrom": 2.068, "share_of_its_oxygens_on_Si": 0.33, "share_of_its_oxygens_on_Hf": 0.56}}, "Si_O_Si_bridges": 42, "oxygens_on_one_Si": 12, "O_O_bonds": 0}, "structure_from_the_learned_potentials": {"cell_angstrom": [10.5, 10.5, 30.0], "elements": "Si O O Si Si Si Si O O Si Si O Si O O O O O O Si O O Si O O O O Si O Si O Si O O O O O O Si O O O Si O Si O Si Si O Si O Si Si O O Si O O O O O O O Si O Si O O O O O O O O O Hf Hf Hf O O O Hf O Hf O Hf O Hf Hf Hf O O O Hf O O Hf Hf O O Hf Hf O O O Hf O O Hf O O Hf O O O O O Hf Hf O O Hf O O Hf O O Hf Hf O O O O O O O O O O O Hf O O O O O Ba Sc O O O Ba Ba O Ba Ba Sc Ba O O O", "tags": "00011000001101010111011001100101111101110100111110001101111001001010101012121222221222212211211211212121112211121121212211221222211121121121112211111111111111111", "positions_angstrom": [[0.76, 0.581, 6.185], [4.452, 4.374, 8.351], [8.65, 3.185, 7.074], [2.23, 3.916, 12.007], [10.142, 5.278, 10.556], [4.683, 7.5, 6.885], [5.706, 1.906, 6.278], [0.191, 9.733, 6.892], [2.17, 0.05, 5.533], [8.631, 1.666, 6.485], [6.047, 7.083, 10.86], [4.457, 6.947, 10.572], [9.533, 9.768, 8.034], [1.614, 5.387, 16.04], [4.379, 6.017, 6.272], [0.833, 4.357, 11.28], [1.183, 1.844, 7.11], [1.634, 9.524, 14.336], [9.022, 5.528, 11.676], [7.455, 2.89, 14.431], [5.341, 3.475, 6.013], [5.555, 10.049, 9.637], [7.823, 5.489, 12.768], [3.704, 10.429, 7.788], [3.813, 7.754, 8.24], [1.512, 0.389, 11.099], [0.018, 6.815, 10.111], [9.352, 4.511, 7.678], [2.787, 3.875, 6.374], [2.09, 5.867, 14.562], [4.206, 8.718, 5.894], [6.933, 3.455, 17.051], [10.22, 9.5, 9.556], [7.804, 6.399, 14.045], [5.848, 2.791, 14.41], [4.226, 0.041, 11.923], [7.197, 1.58, 5.735], [6.14, 8.52, 11.675], [3.149, 4.46, 9.352], [6.445, 5.849, 11.859], [8.646, 0.603, 7.728], [3.454, 4.324, 10.948], [1.56, 3.396, 7.322], [2.054, 3.38, 8.867], [3.19, 7.276, 9.609], [2.324, 4.63, 13.455], [0.516, 8.358, 10.495], [2.942, 0.95, 11.277], [2.125, 8.309, 10.209], [7.62, 7.162, 8.033], [9.89, 1.242, 5.492], [4.726, 0.668, 8.818], [5.714, 10.081, 11.281], [7.787, 3.879, 13.107], [8.622, 8.436, 8.03], [0.518, 8.505, 13.772], [7.024, 6.962, 9.559], [3.858, 1.508, 9.943], [2.714, 2.358, 12.229], [9.582, 4.357, 9.274], [0.354, 4.46, 7.043], [0.214, 8.625, 12.08], [4.675, 0.869, 5.558], [4.265, 4.461, 6.727], [6.836, 0.608, 11.711], [3.661, 10.243, 6.163], [2.435, 5.896, 9.234], [8.454, 5.859, 7.449], [0.982, 6.908, 13.94], [5.608, 1.663, 7.895], [8.334, 1.57, 14.246], [6.298, 7.531, 7.146], [2.388, 1.524, 20.38], [6.558, 1.534, 24.506], [7.618, 8.55, 20.358], [5.12, 1.533, 22.98], [6.08, 1.414, 19.147], [10.375, 5.028, 22.976], [6.232, 10.282, 22.693], [9.003, 5.027, 24.444], [3.706, 6.788, 22.5], [10.37, 1.532, 22.977], [10.262, 3.273, 18.859], [5.118, 8.534, 22.986], [3.704, 10.286, 22.498], [7.705, 10.281, 24.078], [8.964, 3.273, 22.492], [3.56, 6.832, 20.396], [7.708, 6.781, 24.078], [7.709, 3.278, 24.076], [2.268, 3.453, 18.682], [2.35, 5.016, 20.714], [3.747, 8.538, 24.458], [0.957, 4.987, 19.284], [7.604, 5.01, 20.609], [8.958, 6.783, 22.493], [3.527, 10.187, 20.348], [8.793, 10.336, 20.32], [1.306, 8.533, 24.505], [10.142, 4.993, 20.85], [2.455, 6.783, 24.082], [8.828, 3.29, 20.337], [6.241, 3.281, 22.685], [10.118, 1.524, 20.796], [7.459, 10.398, 18.718], [3.503, 3.264, 20.389], [0.992, 3.28, 22.685], [6.564, 5.029, 24.506], [1.057, 1.529, 18.838], [4.933, 10.253, 18.86], [7.395, 6.683, 18.714], [2.457, 3.28, 24.079], [4.974, 3.238, 19.028], [4.789, 6.848, 18.684], [0.984, 6.782, 22.692], [4.837, 8.497, 20.822], [0.982, 10.284, 22.692], [8.692, 6.784, 20.345], [2.453, 10.284, 24.082], [8.999, 8.533, 24.448], [2.186, 10.108, 18.741], [6.321, 8.554, 18.689], [3.748, 1.533, 24.454], [3.713, 3.279, 22.496], [6.112, 5.151, 19.135], [6.233, 6.784, 22.694], [1.312, 5.03, 24.505], [10.369, 8.533, 22.978], [5.124, 5.03, 22.981], [6.94, 8.54, 16.809], [5.87, 4.681, 17.048], [10.097, 8.559, 20.782], [8.955, 10.283, 22.491], [4.872, 5.134, 20.802], [4.847, 1.456, 20.857], [6.559, 8.532, 24.508], [1.602, 1.334, 16.891], [2.304, 8.472, 20.615], [1.306, 1.536, 24.506], [7.595, 1.651, 20.479], [0.893, 8.517, 19.124], [10.152, 10.314, 18.76], [3.752, 5.032, 24.45], [8.998, 1.528, 24.451], [3.73, 8.814, 16.438], [6.333, 1.942, 17.106], [3.638, 3.186, 16.377], [2.914, 7.122, 16.925], [7.614, 3.622, 18.538], [1.112, 8.286, 17.021], [2.166, 6.676, 18.799], [5.6, 7.981, 14.704], [9.214, 6.645, 16.208], [3.535, 6.496, 14.931], [5.581, 2.911, 11.921], [8.591, 0.069, 16.365], [2.091, 9.901, 16.326], [9.498, 0.571, 12.206], [10.13, 6.678, 18.874], [9.614, 8.839, 14.481], [7.989, 3.645, 15.822]]}, "structure_after_r2SCAN": {"cell_angstrom": [10.5, 10.5, 30.0], "elements": "Si O O Si Si Si Si O O Si Si O Si O O O O O O Si O O Si O O O O Si O Si O Si O O O O O O Si O O O Si O Si O Si Si O Si O Si Si O O Si O O O O O O O Si O Si O O O O O O O O O Hf Hf Hf O O O Hf O Hf O Hf O Hf Hf Hf O O O Hf O O Hf Hf O O Hf Hf O O O Hf O O Hf O O Hf O O O O O Hf Hf O O Hf O O Hf O O Hf Hf O O O O O O O O O O O Hf O O O O O Ba Sc O O O Ba Ba O Ba Ba Sc Ba O O O", "tags": "00011000001101010111011001100101111101110100111110001101111001001010101012121222221222212211211211212121112211121121212211221222211121121121112211111111111111111", "positions_angstrom": [[0.76, 0.581, 6.185], [4.452, 4.374, 8.351], [8.65, 3.185, 7.074], [2.266, 3.884, 11.976], [10.209, 5.308, 10.505], [4.683, 7.5, 6.885], [5.706, 1.906, 6.278], [0.191, 9.733, 6.892], [2.17, 0.05, 5.533], [8.631, 1.666, 6.485], [6.082, 7.066, 10.844], [4.494, 6.915, 10.563], [9.533, 9.768, 8.034], [1.815, 5.395, 15.953], [4.379, 6.017, 6.272], [0.881, 4.371, 11.233], [1.183, 1.844, 7.11], [1.698, 9.559, 14.082], [9.11, 5.675, 11.599], [7.641, 2.805, 14.136], [5.341, 3.475, 6.013], [5.542, 10.007, 9.576], [7.914, 5.453, 12.663], [3.704, 10.429, 7.788], [3.813, 7.754, 8.24], [1.633, 0.332, 10.973], [0.085, 6.806, 9.949], [9.352, 4.511, 7.678], [2.787, 3.875, 6.374], [2.228, 5.865, 14.464], [4.206, 8.718, 5.894], [7.188, 3.393, 16.717], [10.26, 9.499, 9.51], [7.868, 6.303, 13.964], [6.032, 2.745, 14.093], [4.332, 0.059, 11.886], [7.197, 1.58, 5.735], [6.202, 8.518, 11.609], [3.156, 4.45, 9.352], [6.508, 5.814, 11.789], [8.646, 0.603, 7.728], [3.491, 4.303, 10.926], [1.56, 3.396, 7.322], [2.054, 3.38, 8.867], [3.227, 7.254, 9.613], [2.379, 4.566, 13.417], [0.56, 8.33, 10.415], [3.026, 0.935, 11.262], [2.172, 8.292, 10.192], [7.62, 7.162, 8.033], [9.89, 1.242, 5.492], [4.726, 0.668, 8.818], [5.794, 10.084, 11.207], [7.976, 3.822, 12.828], [8.622, 8.436, 8.03], [0.612, 8.463, 13.644], [7.039, 6.941, 9.536], [3.912, 1.542, 9.926], [2.732, 2.324, 12.183], [9.582, 4.357, 9.274], [0.354, 4.46, 7.043], [0.225, 8.571, 11.971], [4.675, 0.869, 5.558], [4.265, 4.461, 6.727], [6.948, 0.612, 11.505], [3.661, 10.243, 6.163], [2.463, 5.885, 9.218], [8.454, 5.859, 7.449], [1.135, 6.886, 13.788], [5.608, 1.663, 7.895], [8.49, 1.474, 13.948], [6.298, 7.531, 7.146], [2.694, 1.495, 20.043], [6.882, 1.502, 24.137], [7.936, 8.521, 20.031], [5.444, 1.501, 22.611], [6.383, 1.4, 18.815], [10.7, 4.996, 22.607], [6.556, 10.25, 22.324], [9.327, 4.995, 24.075], [4.031, 6.756, 22.132], [10.694, 1.5, 22.608], [10.536, 3.253, 18.484], [5.442, 8.502, 22.617], [4.029, 10.254, 22.129], [8.03, 10.249, 23.709], [9.289, 3.241, 22.124], [3.852, 6.804, 20.048], [8.032, 6.748, 23.71], [8.033, 3.246, 23.707], [2.548, 3.401, 18.342], [2.647, 4.982, 20.336], [4.071, 8.506, 24.089], [1.255, 4.966, 18.893], [7.901, 4.963, 20.243], [9.282, 6.751, 22.125], [3.827, 10.176, 19.991], [9.097, 10.311, 19.98], [1.63, 8.501, 24.136], [10.453, 4.965, 20.47], [2.78, 6.751, 23.714], [9.13, 3.266, 19.985], [6.565, 3.249, 22.316], [10.444, 1.493, 20.412], [7.736, 10.372, 18.411], [3.793, 3.24, 20.037], [1.316, 3.248, 22.316], [6.888, 4.997, 24.137], [1.329, 1.517, 18.527], [5.222, 10.248, 18.505], [7.664, 6.663, 18.396], [2.781, 3.248, 23.71], [5.25, 3.214, 18.664], [5.037, 6.811, 18.283], [1.309, 6.75, 22.323], [5.175, 8.454, 20.418], [1.307, 10.252, 22.323], [8.995, 6.745, 20.008], [2.777, 10.252, 23.713], [9.323, 8.5, 24.08], [2.471, 10.1, 18.395], [6.594, 8.548, 18.429], [4.072, 1.501, 24.086], [4.038, 3.247, 22.128], [6.398, 5.121, 18.78], [6.557, 6.751, 22.326], [1.636, 4.998, 24.136], [10.694, 8.501, 22.609], [5.449, 4.998, 22.613], [7.219, 8.522, 16.542], [6.168, 4.65, 16.694], [10.405, 8.531, 20.436], [9.279, 10.251, 22.122], [5.176, 5.115, 20.433], [5.158, 1.434, 20.495], [6.883, 8.5, 24.14], [1.82, 1.336, 16.563], [2.626, 8.468, 20.283], [1.63, 1.504, 24.138], [7.906, 1.63, 20.146], [1.195, 8.498, 18.806], [10.433, 10.272, 18.408], [4.076, 4.999, 24.082], [9.323, 1.495, 24.082], [3.995, 8.853, 16.121], [6.577, 1.887, 16.746], [3.861, 3.156, 16.077], [3.247, 7.147, 16.686], [7.879, 3.544, 18.192], [1.412, 8.275, 16.716], [2.434, 6.685, 18.506], [5.845, 8.012, 14.523], [9.325, 6.638, 16.068], [3.703, 6.474, 14.698], [5.734, 2.953, 11.667], [8.891, 0.051, 16.11], [2.334, 9.913, 16.054], [9.675, 0.561, 11.996], [10.41, 6.668, 18.533], [9.707, 8.727, 14.362], [8.244, 3.551, 15.484]]}, "run_times": ["melt and quench of 2 cells with the learned potential PET-MAD, 64 runs (161 atoms): 2,143 to 4,355 s each on 4 vCPUs (AMD EPYC, Intel Xeon).", "r²SCAN relaxation, 127 runs (161 atoms): 105 to 1,159 s each on 16 vCPUs (AMD EPYC, Intel Xeon).", "HSE06 single point, 4 runs (161 atoms): 403 to 1,160 s each on 16 vCPUs (AMD EPYC, Intel Xeon)."]}